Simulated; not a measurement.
{"formula": "Rh2FeAl", "space_group": "P4/mmm", "property": "optical response and colour of a metal", "method": {"name": "r²SCAN", "program": "dft", "known_error": "In our tests on 21 metals, its reflectance near 633 nm missed the measured one by 4 percentage points in the median, but by 19 to 28 in copper, TiN and AuAl₂, and in an earlier test by 38 in VN."}, "notes": ["The spectrum is that of independent particles, without local fields or spin–orbit coupling. The free electrons' damping isn't calculated, but taken as 0.1 eV. The transitions between bands are smeared by 0.1 eV, and their lifetimes, which would smooth peaks and dips, are left out.", "A reflectance is a flat surface's at normal incidence, and the colour is that of its mirror reflection in daylight. They and ε are means over polarisations. The film is free-standing and has that mean ε, and the sunlight is AM1.5G. The sphere is far smaller than the wavelength, and a value for a range is a mean over photon energy.", "These are the figures of the magnetic order that is given, and can change much with that order. The plasma energy and colour can be far off if the moments are false.", "The lowest plasmon is taken as the first energy at which ε₁ rises through zero with an ε₂ under 2, or under 5 if that zero is sharp. The strongest peak of energy loss can lie far higher. Over 8 eV ε₁ often grazes zero, so the plasmon can be many eV wide, and another zero could have counted. Its energy hasn't been tested against measurement.", "The remaining notes are on the crystal's structure and ground state.", "r²SCAN puts the magnetic metals Cr, Fe and Co too low in energy beside many of their compounds, so one that has been made can seem unstable, most of all where that element is among its competing phases.", "r²SCAN can give a metal moments that are too large, or that the real one lacks, and can choose the wrong order."], "structure": {"cell": {"a": 4.226, "c": 2.963}, "sites": [["Rh", "2e", 0, 0.5, 0.5], ["Fe", "1a", 0, 0, 0], ["Al", "1c", 0.5, 0.5, 0]], "relaxed_in": "r²SCAN", "starting_structure": "a calculated one from the Open Quantum Materials Database"}, "values": {"unscreened_plasma_energy_of_free_electrons_eV": 2.6, "least_unscreened_plasma_energy_over_polarisations_eV": 1.85, "polarisation_of_plasmon_and_onset": "across c", "lowest_plasmon_eV": 19.46, "interband_onset_eV": null, "reflectance_percent": {"450 nm": 56, "550 nm": 57, "633 nm": 58, "650 nm": 58}, "permittivity_at_633_nm": {"ε1": 6.3, "ε2": 30}, "interband_ε2": {"0.5 eV": 48, "0.75 eV": 39, "1 eV": 23, "1.25 eV": 25, "1.5 eV": 28, "2 eV": 29, "3 eV": 20, "5 eV": 6.8}, "colour_CIELAB": {"L*": 80, "a*": 0, "b*": 1, "C*": 1}, "sunlight_absorbed_by_an_opaque_piece_percent": 44, "daylight_through_a_10_nm_film_percent": 15, "width_of_hyperbolic_range_eV": 0.0, "absorption_of_a_small_sphere_in_water_um2_per_um3": {"400 to 700 nm": 10, "700 to 1350 nm": 3.4}, "mean_interband_ε2_from_800_to_2500_nm": 32}, "ground_state": {"method": "r²SCAN", "program": "dft", "energy_above_hull_meV_per_atom": 6, "magnetic_order": "antiferromagnetic"}, "notes_on_the_results": {"notes": ["The free electrons' plasma energy is 2.60 eV (2.9 across c and 1.9 along c). The plasmon is given for light polarised across c, where the crystal conducts best. That polarisation's ε₁ first rises through zero at 0.52 eV, but with an ε₂ of 45 that is too damped to count as a plasmon. The lowest zero that is sharp, or has little loss, is the plasmon at 19.46 eV.", "Up to 8 eV, the mean ε₂ of the transitions between bands has local peaks of 51 at 0.6 eV, 33 at 1.8 eV and 6.1 at 6.6 eV. For light polarised across c, the ε₂ of the transitions between bands is already over 1 at 0.3 eV, the lowest energy that is looked at, so no onset is given. A clear window, in which it stays under 1 just above the plasmon, is looked for only where the plasmon lies under 5 eV.", "The absorption of a small sphere of it in water has no strong, clear peak between 0.5 and 5 eV, but rises to 76 μm² per μm³ by 5 eV. The sphere's plasmon needs ε₁ near −3.5 and a small ε₂.", "From 5.73 eV to 6.22 eV, ε₁ is negative for one polarisation and positive for another, and that is the widest of several such stretches. But to count as hyperbolic it has to be larger in size than ε₂ in both, and no such range is 0.05 eV wide. Within that stretch it comes nearest at 5.91 eV, where ε is −0.94 + 5.7i across c and 0.71 + 4.3i along c.", "The remaining notes are on the crystal's structure and ground state.", "The crystal lies 6 meV per atom above another structure of this formula, one from the Materials Project in space group Fm-3m."]}, "run_times": {"this_property": ["r²SCAN single point with independent-particle optics (8 atoms, 810 k-points, 405-point k-mesh for the optics, 119 bands, k·p interpolation between the k-points, spin-polarised): 1.8 min on 4 vCPUs (AMD EPYC)."]}}